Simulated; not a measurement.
{"formula": "LaRuCuGa2", "space_group": "P4/nmm", "property": "orbital make-up of the electronic states", "method": {"name": "r²SCAN, with Löwdin's projections of the states", "program": "our DFT code", "known_error": "In our tests on 61 crystals, our DFT code and VASP agreed within 0.05 eV on a centre and 1 point on a share nine times in ten, but another choice of orbitals often changes a share by 10 to 60% of itself, and typically moves a centre by 0.1 eV, or by 0.3 for an early metal's d and 0.7 for a metal's p."}, "notes": ["Our DFT code projects the states on free atoms' orbitals, made orthogonal by Löwdin's method, and our own script averages over energy, so counts and shares are approximate.", "A shell's centre is the mean energy of the middle 80% of its filled states, over all its element's atoms, and its marks are the means around their 10% and 90% points. Its count includes its share of the bonds, so a formally empty shell has one too.", "Energies are from the Fermi level, and states are counted down to −12 eV, or −17 for La 5d, Ga 4s and Ga 4p. A shell may have gaps between its marks, so its centre is a mean and needn't be a level. Weight in a distant band can pull a mark far out, and the centre too.", "Densities of states are of both spins, and are converged to about 5%, except beside narrow peaks and in dips. Those at the Fermi level are averaged over about 0.1 eV, so beside a steep edge they take in its tail.", "The rest of the states lies in shells that aren't named, such as most elements' outer s, or in no orbital, as between the atoms. Most metals' empty p shells aren't projected on, so their neighbours' counts and shares take in part of that weight.", "The d shell of La is wide enough to take in part of the neighbours' states, so its weight in the filled states and at the Fermi level can be too high.", "The f shell of La is empty in the free atom, so its count is mixed in from other states, and its weight in the filled states and at the Fermi level depends much on the projection."], "values": {"filled_shells": {"La 5d": {"electrons_per_atom": 2.1, "centre_eV": -2.45, "lower_mark_eV": -6.6, "upper_mark_eV": -0.3}, "La 4f": {"electrons_per_atom": 0.2, "centre_eV": -1.44, "lower_mark_eV": -4.0, "upper_mark_eV": -0.2}, "Ru 4d": {"electrons_per_atom": 7.4, "centre_eV": -1.73, "lower_mark_eV": -3.8, "upper_mark_eV": -0.5}, "Cu 3d": {"electrons_per_atom": 9.7, "centre_eV": -3.29, "lower_mark_eV": -3.9, "upper_mark_eV": -2.5}, "Ga 4s": {"electrons_per_atom": 1.2, "centre_eV": -6.39, "lower_mark_eV": -8.4, "upper_mark_eV": -2.0}, "Ga 4p": {"electrons_per_atom": 2.2, "centre_eV": -2.65, "lower_mark_eV": -7.1, "upper_mark_eV": -0.4}}, "states_at_the_fermi_level_per_eV_per_atom": 0.57, "mean_states_per_eV_per_atom_in_ranges_from_the_fermi_level": {"−1.5 to 0 eV": 0.85, "−0.3 to 0 eV": 0.68, "0 to 0.3 eV": 0.49, "0 to 1.5 eV": 0.44}, "shares_at_the_fermi_level_percent": {"Ga 4p": 33, "Ru 4d": 28, "La 5d": 22, "Cu 3d": 4, "Ga 4s": 3, "La 4f": 3, "the rest": 7}, "states_at_the_fermi_level_per_eV_per_atom_of_its_element": {"La 5d": 0.63, "La 4f": 0.091, "Ru 4d": 0.81, "Cu 3d": 0.11, "Ga 4s": 0.046, "Ga 4p": 0.47}}, "structure": {"origin_choice": 2, "cell": {"a": 4.385, "c": 9.718}, "sites": [["La", "2c", 0.25, 0.25, 0.2286], ["Ru", "2a", 0.75, 0.25, 0], ["Cu", "2c", 0.25, 0.25, 0.6225], ["Ga", "2b", 0.75, 0.25, 0.5], ["Ga", "2c", 0.25, 0.25, 0.8786]], "relaxed_in": "r²SCAN", "starting_structure": "a calculated one from the Open Quantum Materials Database"}, "ground_state": {"method": "r²SCAN", "program": "our DFT code", "energy_above_hull_meV_per_atom": 33, "magnetic_order": "none"}, "notes_on_the_results": {"notes": ["Within 1.5 eV of the Fermi level the density of states, per eV and atom and averaged over about 0.1 eV, is highest (1.05) at −1.45 eV. Within 1.5 eV of the Fermi level it is lowest (0.35) at +1.35 eV."]}, "run_times": {"this_property": ["Our DFT code, r²SCAN single point with density of states (10 atoms, 256 k-points, 1,575-point k-mesh for the density of states): 23 s on 16 vCPUs (AMD EPYC)."]}}